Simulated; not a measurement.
{"step": "H in the O vacancy + H on a nearby anion → the vacancy + H₂, in a cell of charge +2", "site": "a vacancy of O", "place": "1.2 Å into the amorphous InGaZnO₄ from interface 2, amorphous InGaZnO₄ over amorphous SiO₂", "stack": "amorphous SiO₂ on amorphous InGaZnO₄", "series": ["the reactions of one O vacancy (at O92, a vacancy of O) in a stack of amorphous SiO₂ on amorphous InGaZnO₄, by the reagent", "the step H in the O vacancy + H on a nearby anion → the vacancy + H₂, in a cell of charge +2, at the O vacancy of amorphous InGaZnO₄ in a stack of amorphous SiO₂ on amorphous InGaZnO₄, by its depth at interface 2, amorphous InGaZnO₄ over amorphous SiO₂"], "model": "The clean cell has 245 atoms and is 11.0 × 11.0 Å in the plane. It repeats 14 Å of amorphous InGaZnO₄ and 12 Å of amorphous SiO₂, with no vacuum. The periodic stack has 14 Å of amorphous InGaZnO₄ and 12 Å of amorphous SiO₂, with two abrupt interfaces and no hydrogen. Both glasses were melted and quenched together, with walls to keep their cations from mixing, on the learned potential NEP89, and then annealed on the learned potential PET-MAD, while a restraint kept the layers from polarising along the normal. This one was chosen from 8 that r²SCAN relaxed, by their energies, gaps, built-in fields and odd coordinations. r²SCAN aged it by keeping whichever of 644 local disturbances lowered it, and relaxed its atoms and its period at a fixed area. The disorder of so small a cell leaves a built-in field of about 0.6 V/nm in the amorphous SiO₂, in r²SCAN. It is one model of many possible local structures.", "method": "Plane-wave PAW DFT in our DFT code, with waves that fade out about a cutoff of 510 eV and end at 561, the one k-point (¼, ¼, ¼) and 0.01 eV of Gaussian smearing. A model of springs sketched routes for this step, with its possible partners and the sides from which they meet. PET-MAD and another learned potential followed those, and proposed 8 routes. The meta-GGA r²SCAN took a single point at each one's top, and relaxed the ends of each, with all atoms free in a fixed lattice. It ran a climbing-image nudged elastic band of five inner images on 3 of them, and the one with about the lowest top is given, with a preference for the named bonds and for low ends. The screened hybrid HSE06 then relaxed that route's ends and band again. The values in the double range-separated hybrid HISS are single points on HSE06's structures. A charge's periodic images are removed by this study's own solution of Komsa and Pasquarello's model for layered dielectrics. A band edge is the bulk's in the same functional, lined up by the potential in its layer. Every functional's start, top and end were solved with a search for lower electronic states. This is one step at one site of one model, and another mechanism can be lower. The energies have no vibrations, tunnelling or temperature.", "known_errors": "Against 10 measured activation energies of H₂'s reaction with dangling bonds and of the H's loss, with zero-point terms, HSE06 was 0.35 eV off on average (16% of their size). That missed our marks, but beat predicting no change between like cases. The others' mean misses were: HISS 0.36 eV (17%), r²SCAN 0.39 eV (18%). At the Si and Ge of a channel, its barriers counted from H₂ in the gas were on average 0.33 eV too low (21%), and its energies to free an H atom 0.48 eV too high (18%). Some of the measured barriers count from H₂ dissolved in the oxide, which could move that first error by 0.1 eV (6%) either way. Those are all in Si, SiGe, SiC or SiO₂, and no other material's, passivant's or step's energy was checked. In 162 cases drawn at random, a wider search from another seed found a top over 0.1 eV lower in r²SCAN for 11, by up to 1.05 eV (65% of its barrier). In 124 cases, VASP's r²SCAN barrier on the same structures differed by 0.01 eV on average (0.9%).", "notes": ["In HSE06 and r²SCAN the step between the relaxed ends differs from its name, as O90–Si152 also forms.", "In HSE06 the program warned that an end may lie above its minimum, which would make the barrier from it too low.", "In HSE06 and r²SCAN an atom over 5 Å away moves by over 0.4 Å between the ends, so the energies may include a change in the stack itself.", "In HSE06 the path passes a well of at least 0.78 eV, so it is more than one step, and only one of its tops was climbed.", "In HSE06 the path dips at least 0.55 eV under its end on that side of the top, so the barrier from that dip is higher.", "In r²SCAN another route's start, with the reactants placed otherwise, lies 1.10 eV under this one's, so the barrier from there is that much higher.", "The two paths differ in whether In23–O185, Ga6–O81 and Zn55–O189 change, so some of the functionals' spread may come from that."], "conventions": "The reaction energy is the end's less the start's. Each is this route's own local minimum, with the reactants or the products side by side, and their lowest form can lie well under it. Atoms keep their numbers in the clean stack, but for added ones and the site's own H, which follow those, and z runs across the layers. Each near atom is given in one periodic image, so a bond may cross the cell's edge. An IAO charge is an atom's charge in our DFT code's intrinsic atomic orbitals. This thin cell's gap is wider than the bulk's, so it can hold a carrier on atoms that it would leave in a thick layer.", "bonds_in_HSE06": {"broken": ["Ga8–O211", "Ga17–O181", "In39–H246", "Zn59–O90", "O185–H247"], "formed": ["Ga6–O81", "Ga8–O185", "In35–O187", "In39–O217", "Zn55–O189", "O90–Si152", "H246–H247"]}, "barrier_eV": {"HSE06": 0.88, "HISS": 0.92}, "agreement_of_the_functionals": {"spread_of_the_barrier": "0.16 eV, or 18% of HSE06's barrier", "all_give_the_reaction_energy_one_sign": false}, "paths": {"HSE06": {"distance_along_it_angstrom": [0.0, 1.88, 4.22, 5.25, 7.13, 9.1, 10.33], "uncorrected_energy_eV": [0.0, 0.84, -0.3, 0.48, 0.26, 0.25], "lengths_angstrom": {"Ga6–O81": [2.48, 2.64, 2.16, 2.14, 2.09, 2.05, 2.05], "Ga8–O185": [2.77, 2.63, 2.77, 2.12, 1.98, 1.91, 1.91], "Ga8–O211": [1.97, 1.92, 1.94, 2.05, 2.22, 2.99, 3.17], "Ga17–O181": [2.17, 2.21, 2.21, 2.21, 2.46, 3.04, 3.03], "In23–H246": [2.74, 2.7, 2.78, 2.81, 2.62, 2.63, 2.64], "In34–H246": [2.99, 3.14, 4.41, 4.57, 3.7, 3.59, 2.86], "In35–O187": [3.16, 2.45, 2.44, 2.4, 2.41, 2.44, 2.45], "In39–O217": [4.29, 4.16, 3.98, 3.8, 2.75, 2.19, 2.19], "In39–H246": [1.72, 1.99, 2.5, 2.59, 2.8, 3.0, 2.96], "Zn55–O189": [2.51, 2.47, 2.44, 2.4, 2.26, 2.21], "Zn59–O90": [2.22, 2.18, 2.39, 2.52, 2.98, 3.47, 3.48], "O90–Si152": [3.15, 3.1, 2.97, 2.91, 2.49, 1.87, 1.87], "O185–H247": [1.06, 1.38, 2.67, 3.0, 2.73, 2.83, 3.52], "H246–H247": [2.36, 0.89, 1.14, 1.3, 0.75]}}, "r²SCAN": {"distance_along_it_angstrom": [0.0, 1.35, 2.37, 4.37, 6.39, 7.7, 9.09], "uncorrected_energy_eV": [0.0, 0.32, 0.72, 0.3, 0.08, 0.03, 0.02], "lengths_angstrom": {"Ga8–O185": [2.78, 2.51, 2.57, 2.02, 1.97, 1.91, 1.91], "Ga8–O211": [1.99, 1.96, 1.93, 2.11, 2.21, 2.83, 3.18], "Ga17–O181": [2.17, 2.18, 2.25, 2.72, 3.03, 3.03], "In23–O185": [2.47, 3.04, 2.82, 2.98, 3.01, 3.14, 3.11], "In23–H246": [2.58, 2.57, 2.63, 2.63, 2.61, 2.76, 2.64], "In34–H246": [3.02, 3.23, 3.11, 3.73, 3.55, 3.2, 2.81], "In35–O187": [3.17, 2.57, 2.43, 2.39, 2.4, 2.41, 2.43], "In39–O217": [4.27, 4.33, 4.11, 3.39, 2.29], "In39–H246": [1.73, 1.78, 2.0, 2.55, 2.96, 2.97, 2.97], "Zn59–O90": [2.22, 2.15, 2.62, 3.22, 3.45, 3.47], "O90–Si152": [3.13, 3.16, 3.06, 2.78, 1.98, 1.88, 1.89], "O185–H247": [1.07, 0.98, 1.39, 2.62, 2.61, 2.86, 3.47], "H246–H247": [2.38, 1.62, 0.89, 0.75, 0.75]}}}, "hydrogen's_vibrations_in_r²SCAN": {"moving_atoms_with_all_others_held": ["H246", "H247"], "harmonic_modes_per_cm": {"start": [494, 602, 1291, 1336, 1761, 1785], "top": ["378i", 387, 829, 1081, 1401, 2272], "end": [190, 282, 382, 387, 639, 4174]}, "zero_point_energy_to_add_eV": {"barrier": {"H": -0.081, "D": -0.057}, "reverse_barrier": {"H": -0.005, "D": -0.004}, "reaction_energy": {"H": -0.075, "D": -0.053}}}, "rates": {"about": "Estimates as (kT/h) exp(−barrier/kT), with any zero-point term above, and with no entropy or tunnelling. They are for atoms that already lie as at that end, so the supply of a reactant isn't in them. A barrier under 0.15 eV has none, nor has a path with no top between its ends, or an end that is held or that lies over a dip. The isotope ratio is from the harmonic partition functions of the modes above. An error of 0.1 eV is a factor of 18 at 125 °C, and of 6 at 400 °C.", "forward at 125 °C": {"log10_per_second": {"HSE06": 2.8, "HISS": 2.3, "r²SCAN": 4.3}, "spread_in_decades": 2.0, "rate_over_that_with_D_for_every_moving_H": 2.0}, "forward at 400 °C": {"log10_per_second": {"HSE06": 7.2, "HISS": 6.9, "r²SCAN": 8.1}, "spread_in_decades": 1.2, "rate_over_that_with_D_for_every_moving_H": 1.6}, "reverse at 125 °C": {"rate_over_that_with_D_for_every_moving_H": 1.9}, "reverse at 400 °C": {"rate_over_that_with_D_for_every_moving_H": 1.9}}, "electrons_in_HSE06": {"gap of amorphous InGaZnO₄, eV": 2.62, "start": {"iao_charges": {"H246": -0.19, "H247": 0.36, "In39": 1.05, "In23": 1.24, "In34": 1.32, "O185": -0.79}, "localised orbitals over the valence edge of amorphous InGaZnO₄": [{"eV": 4.17, "spin": "both", "filling": 0.0, "largest_shares": {"In34": 0.1, "In23": 0.05, "O180": 0.05, "H246": 0.03}}]}, "top": {"iao_charges": {"H246": -0.14, "H247": 0.2, "In39": 1.23, "In23": 1.23, "In34": 1.32, "O185": -0.87}, "localised orbitals over the valence edge of amorphous InGaZnO₄": [{"eV": 3.72, "spin": "both", "filling": 0.0, "largest_shares": {"O180": 0.07, "H246": 0.07, "O117": 0.05}}]}, "end": {"iao_charges": {"H246": -0.03, "H247": 0.08, "In39": 1.3, "In23": 1.24, "In34": 1.33}, "localised orbitals over the valence edge of amorphous InGaZnO₄": [{"eV": 3.17, "spin": "both", "filling": 0.0, "largest_shares": {"In39": 0.09, "In34": 0.06, "O180": 0.05, "O117": 0.03}}]}}, "ends_in_HSE06": {"start": [{"atom": "H246", "bonds_angstrom": {"In39": 1.721}}, {"atom": "H247", "bonds_angstrom": {"O185": 1.061}}, {"atom": "In39", "bonds_angstrom": {"H246": 1.721, "O90": 2.105, "O117": 2.116, "O180": 2.202, "O228": 2.203}}, {"atom": "In23", "bonds_angstrom": {"O75": 1.963, "O98": 2.033, "O81": 2.118, "O204": 2.181}, "bond_angles_degrees": [83.5, 90.5, 94.0, 98.4, 108.7, 152.9]}, {"atom": "In34", "bonds_angstrom": {"O210": 1.954, "O180": 2.096, "O199": 2.159, "O185": 2.235, "O103": 2.368}}, {"atom": "O185", "bonds_angstrom": {"H247": 1.061, "Si156": 1.73, "In34": 2.235}, "bond_angles_degrees": [104.9, 107.1, 123.1]}], "end": [{"atom": "H246", "bonds_angstrom": {"H247": 0.755}}, {"atom": "H247", "bonds_angstrom": {"H246": 0.755}}, {"atom": "In39", "bonds_angstrom": {"O117": 2.081, "O228": 2.15, "O217": 2.188, "O180": 2.203, "O90": 2.257}}, {"atom": "In23", "bonds_angstrom": {"O75": 1.96, "O98": 2.032, "O81": 2.077, "O204": 2.141}, "bond_angles_degrees": [77.0, 90.6, 98.6, 99.3, 106.8, 153.7]}, {"atom": "In34", "bonds_angstrom": {"O210": 1.967, "O199": 2.179, "O180": 2.22, "O185": 2.284, "O103": 2.313}}, {"atom": "O185", "bonds_angstrom": {"Si156": 1.737, "Ga8": 1.909, "In34": 2.284}, "bond_angles_degrees": [93.9, 119.1, 135.2]}]}, "near_atoms_in_HSE06_angstrom": {"start": {"H247": [0.13, 1.53, 0.14], "H246": [-0.41, -0.75, 0.46], "O185": [0.63, 1.07, -0.68], "In23": [2.23, -0.13, 0.86], "In34": [-0.99, 0.6, -2.14], "In39": [-1.5, -1.98, -0.06], "O180": [-2.57, -0.47, -1.26], "O199": [0.5, -0.87, -2.67], "Si156": [2.0, 2.05, -1.07], "O98": [1.35, 0.73, 2.49], "O75": [2.63, -1.65, -0.3], "Zn51": [-2.15, 1.52, 1.75], "O187": [-0.59, 2.45, 0.97], "O81": [3.09, 1.62, 0.02], "O228": [-0.08, -3.22, -1.2], "Ga8": [-0.7, 3.5, -0.54], "O103": [-2.08, 2.55, -1.35], "O88": [0.11, -2.29, 2.85], "O106": [-1.72, 0.27, 3.19], "Zn47": [0.55, 2.48, 2.71], "O211": [1.23, 3.48, -0.93], "Zn60": [-0.02, -0.46, 3.72], "O195": [2.5, 1.65, -2.51], "O117": [-2.65, -2.49, 1.64], "O210": [-0.75, 1.65, -3.77], "Ga3": [-1.37, -3.35, 2.74], "O90": [-2.42, -3.76, -0.7], "O204": [4.13, -0.25, 1.93], "O94": [-4.06, 1.25, -2.43], "Si155": [-1.15, -4.44, -1.44], "In38": [3.08, 0.38, 3.74], "Ga6": [5.35, 0.98, 0.81], "In35": [-1.91, 4.45, 3.04], "Zn59": [-3.96, -3.9, 0.88], "Zn55": [4.87, -1.94, 2.81], "O181": [-4.51, -1.7, 3.84], "O217": [-4.02, -4.17, -2.75], "O189": [4.3, -0.82, 4.98], "Ga17": [-4.99, -0.27, 5.41], "Si152": [-4.71, -5.47, -2.04]}, "top, those over 0.1 Å from the start": {"H247": [0.0, 0.0, 0.0], "H246": [-0.3, -0.68, 0.5], "O185": [0.45, 1.07], "In23": [2.31, -0.17, 0.97], "In34": [-1.03, 0.7, -2.23], "In39": [-1.62, -2.02, -0.17], "Si156": [1.87, 1.93, -1.04], "O187": [-0.79, 2.9, 1.3], "O81": [2.97, 1.54, 0.04], "O228": [-0.14, -3.18, -1.13], "Ga8": [-0.64, 3.43, -0.42], "O106": [-1.65, 0.35, 3.21], "O117": [-2.55, -2.4, 1.6], "O210": [-0.95, 1.62, -3.94], "O90": [-2.46, -3.86, -0.69], "In35": [-1.78, 4.4, 2.96]}, "end, those over 0.1 Å from the start": {"H247": [-0.4, -1.07, 0.93], "H246": [-0.42, -0.64, 0.31], "O185": [0.63, 1.75, -0.9], "In23": [2.09, -0.19, 1.01], "In34": [-0.97, 0.71, -2.15], "In39": [-2.28, -2.65, -0.81], "O180": [-2.62, -0.55, -1.36], "O199": [0.42, -0.91, -2.6], "Si156": [2.33, 2.08, -1.09], "O98": [1.2, 0.75, 2.58], "O75": [2.39, -1.73, -0.17], "Zn51": [-2.32, 1.63, 1.8], "O187": [-0.86, 2.9, 1.39], "O81": [3.21, 1.24, 0.01], "O228": [-0.38, -3.49, -1.35], "Ga8": [-0.53, 3.17, -0.35], "O103": [-2.09, 2.46, -1.14], "O88": [0.03, 2.82], "O106": [-1.87, 0.26, 3.12], "Zn47": [0.41, 2.49, 2.87], "O211": [2.57, 3.6], "Zn60": [-0.17, -0.44, 3.81], "O195": [2.72, 1.41, -2.48], "O117": [-2.64, -2.56, 1.24], "O210": [-0.91, 1.64, -3.88], "Ga3": [-1.42, -3.3, 2.55], "O90": [-2.45, -4.89, -1.06], "O204": [3.95, -0.22, 2.07], "O94": [-4.07, 1.48, -2.32], "Si155": [-0.93, -5.04, -1.63], "In38": [2.95, 0.47, 3.82], "Ga6": [5.11, 1.1, 0.77], "Zn59": [-4.38, -3.64, 1.55], "Zn55": [4.63, -1.84, 2.99], "O181": [-4.5, -2.13, 3.37], "O217": [-3.81, -3.36], "Ga17": [-5.15, -0.12, 5.54], "Si152": [-4.22, -5.1, -1.61]}}, "other_routes_in_r²SCAN": ["Its top lies 0.19 eV over the given one's, and in it O90–Si152 also forms.", "Its top lies 0.11 eV over the given one's, and in it O90–Si152 also forms."], "run_times": ["r²SCAN relaxation in our DFT code (245 atoms): 102 s on 16 vCPUs (AMD EPYC).", "r²SCAN single point with a search for lower states in our DFT code, 4 runs (245 to 246 atoms): 126 to 411 s each on 16 vCPUs (AMD EPYC, Intel Xeon).", "sketches of the reaction's routes from a model of springs: 4 s on 2 vCPUs (AMD EPYC).", "searches for saddles and their ends with a learned potential, and not DFT (246 atoms): 50 s on one shared H100.", "r²SCAN single point in our DFT code, 8 runs (246 atoms): 47 to 76 s each on 16 vCPUs (AMD EPYC).", "r²SCAN relaxation of a reaction's end in our DFT code, 16 runs (246 atoms): 161 to 379 s each on 16 vCPUs (AMD EPYC, Intel Xeon).", "search of the reaction's routes with the learned potential PET-MAD (246 atoms): 1,546 s on 16 vCPUs (AMD EPYC).", "r²SCAN elastic band in our DFT code, 3 runs (246 atoms): 2,960 to 3,180 s each on 16 vCPUs (Intel Xeon).", "HSE06 relaxation in our DFT code (245 atoms): 22 s on one H200.", "HSE06 single point with a search for lower states in our DFT code, 4 runs (245 to 246 atoms): 36 to 41 s each on one H200.", "HSE06 relaxation of a reaction's end in our DFT code, 2 runs (246 atoms): 22 to 23 s each on one H200.", "HSE06 elastic band in our DFT code (246 atoms): 143 s on one H200.", "HISS single point with a search for lower states in our DFT code, 4 runs (245 to 246 atoms): 55 to 75 s each on one H200.", "r²SCAN displacements of hydrogen in our DFT code, 3 runs (246 atoms): 273 to 370 s each on 16 vCPUs (AMD EPYC)."]}